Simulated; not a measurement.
{"formula": "Na3Li3MgBr8", "space_group": "R-3m", "property": "refractive index and optical absorption", "method": {"name": "r²SCAN+rVV10 by independent particles, moved to HSE06's gap, without excitons, local fields, phonons or spin–orbit coupling", "program": "dft", "known_error": "In our tests on 54 crystals with direct gaps over 1.2 eV, it missed the refractive index measured below the gap by 3% on average, while Abbe numbers were about a quarter too high, and absorption near the edge was often only half the measured."}, "notes": ["The onsets rest on HSE06's gap, which is too narrow in such halides, and leave out excitons, which lower a real edge and so take back part of that error. In our tests on five, that gap lay from 1.5 eV under the measured edge of absorption to 0.3 above it.", "The remaining notes are on the crystal's structure and ground state.", "The gap of a halide in r²SCAN+rVV10 is typically 25 to 35% too narrow, by our tests."], "caution": "Some of these results are doubtful; see the notes after them.", "structure": {"cell": {"a": 7.891, "c": 20.053}, "sites": [["Na", "9d", 0.5, 0, 0.5], ["Li", "9e", 0.5, 0, 0], ["Mg", "3a", 0, 0, 0], ["Br", "6c", 0, 0, 0.2566], ["Br", "18h", 0.1631, 0.8369, 0.0751]], "relaxed_in": "r²SCAN+rVV10", "starting_structure": "a calculated one from the Alexandria database"}, "values": {"refractive_index_at_long_wavelengths": 1.76, "electronic_permittivity": 3.1, "refractive_index_at_589_nm": 1.79, "birefringence_at_long_wavelengths": 0.002, "birefringence_at_589_nm": 0.002, "abbe_number": 38, "onset_of_direct_absorption_at_1_per_μm_eV": 5.72, "onset_above_band_gap_eV": 0.03, "onset_of_direct_absorption_at_10_per_μm_eV": 6.57, "direct_absorption_at_589_nm_per_μm": 0, "efficiency_of_an_ideal_solar_cell_0.5_μm_thick_by_direct_absorption_percent": 0.0}, "ground_state": {"method": "r²SCAN+rVV10", "program": "dft", "energy_above_hull_meV_per_atom": 8, "magnetic_order": "none"}, "notes_on_the_results": {"notes": ["Every transition is moved up by 0.49 eV, which makes the least direct gap 5.69 eV, as in HSE06. That is also its band gap.", "The transition across r²SCAN+rVV10's least direct gap, at Γ, is allowed: its Kane energy 2|p|²/m is 6.81 eV, as a mean over polarisations (10 across c and 0.00 along c). That is summed over the 2 transitions within about 0.03 eV of the lowest. Another strong transition lies only 0.12 eV higher, and isn't counted.", "Some polarisation reaches 1 per μm at 5.71 eV, and at 5.82 eV all of them do, a spread of 0.11 eV. By axis, it is first reached at 5.71 eV across c and 5.82 eV along c.", "Up to 13 eV, the mean ε₂, smoothed by 0.1 eV, has peaks of 6.1 at 9.1 eV and 6.6 at 10.4 eV.", "Spin–orbit coupling, which is left out, narrows the least direct gap by 0.18 eV, and may move the onsets by as much."]}, "run_times": {"this_property": ["HSE06 single point with band energies (15 atoms, 16 k-points, bands at 2 k-points): 12 s on 16 vCPUs (Intel Xeon).", "r²SCAN+rVV10 single point with independent-particle optics (15 atoms, 4×4×4 k-mesh, 118 bands, k·p interpolation between the k-points): 1.9 min on 4 vCPUs (Intel Xeon).", "r²SCAN+rVV10 single point with independent-particle optics (15 atoms, 4×4×4 k-mesh, 1 k-point for the optics, 38 empty bands): 71 s on 4 vCPUs (Intel Xeon).", "Together these used 16 vCPU-minutes."]}}